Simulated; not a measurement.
{"property": "capture of carriers at a defect's level", "host": "α-quartz SiO₂", "formula": "SiO2", "space_group": "P3_221", "defect": "C on a site of O next to an interstitial Cu", "symbol": "C_O–Cu_i", "level": "(0/-1)", "method": "Every value is calculated by DFT, and not measured, in our plane-wave PAW DFT code. Each is under its method's name: the screened hybrid HSE06; DD-r²SCAN, which is r²SCAN with a share of 1/ε∞ = 0.417 of unscreened exact exchange; the middle-range hybrid HISS; or plain r²SCAN, whose gap is too narrow. The cell has 144 sites, on r²SCAN's lattice, with one mean-value k-point and smooth cutoffs centred on 510 eV (HSE06 and HISS) and 540 eV (DD-r²SCAN and r²SCAN). Each charge's start came from a search of many sites, shapes and spins in r²SCAN and HSE06, on an earlier build. HSE06 relaxed those starts. To find two states that a downhill path joins, one charge's structure is then given the other charge and relaxed. Each method relaxed both states at those spins, and followed each along the line through the minima, with closed shells kept unpolarised. Lower electronic states were searched for at both minima's structures, and not at the other points. The points take a looser SCF tolerance than the default, which moved a test's energy by under 0.2 meV. Where the carrier leaves its orbital on the defect, the difference of the two curves is extended as a straight line. Levels have Kumagai and Oba's correction (Phys. Rev. B 89, 195205), and count from that method's own band edges. The ions beyond the cell are added, as a second vibration that a point charge displaces, to the relaxation energies, Huang–Rhys factors, light, barriers and cross-sections. Cross-sections follow Alkauskas, Yan and Van de Walle (Phys. Rev. B 90, 075202), on each method's anharmonic curves. All take HSE06's electron–phonon coupling with the bands within 26 meV of the edge, uncorrected for the cell's charge, and a point charge's Sommerfeld factor at HSE06's harmonic mean mass. That analysis is by our own code. There is no spin–orbit coupling, dispersion term, vibrational entropy or narrowing of the gap by vibrations.", "lab_check": {"result": "This kind missed most of the marks that were set before it was compared with measurements. Only its levels passed. The figures are HSE06's, mostly for Si, Ge and GaN, and no gate oxide or silicon nitride was checked.", "levels": "Passed in HSE06 and DD-r²SCAN, and missed in the other two. 55 of 57 were found, and missed by 0.13 eV on average (10% of the gap), and by up to 0.67. DD-r²SCAN's missed by 0.13, HISS's by 0.18 and r²SCAN's by 0.28. Differences within a host missed by 0.14 eV, which is 90% of their mean size, though those over 0.2 eV had the right sign in 93% of pairs. The only three in oxides (Ga₂O₃ and ZnO) were all about 0.4 eV too shallow (34 to 71% of their depth). HSE06's gaps of GaN and AlN are 8% too narrow, and the other hybrids' 5 to 16% too wide. Oxides' gaps may be further off.", "relaxation_energies": "Missed. 20 were too large by 0.17 eV on average (53% of the measured mean), as an offset and not a factor, and the other hybrids' were larger still. In GaN about 0.07 eV of that comes from how the measured ones are defined. Changes within a host were good to 28%, and those over 0.1 eV had the right sign in 96% of pairs. Ten phonon energies were 37% too low, largely as they leave out the ions beyond the cell.", "light": "Missed. All 16 energies were too low, by 0.45 eV on average (17%; DD-r²SCAN's missed by 12% and HISS's by 11%) and by up to 1.3 in ZnO, though changes over 0.2 eV within a host all had the right sign. Ten widths in GaN were within 11% on average, but their order was unreliable.", "cross_sections": "Missed badly. 30 of 44 got a value. The 16 that release under three times their relaxation energy were off by a median factor of 10, and by up to 10⁵. The other 14 were off by a median factor of about 6,000, and by up to 10¹⁰ or more, nearly all too low, as were all 7 at attractive centres.", "barriers": "Missed. The cross-sections' own had a value for only 11, which missed by 0.02 eV on average, or as much as their size. Of the 16 classical barriers on the curves, 8 were under 0.1 eV, and the rest were 0.12 to 2.3 eV. So a high barrier or a small cross-section here doesn't show that the real capture is slow."}, "known_error": "A random sample, of 69 levels of 25 defects, was repeated in HSE06 in a cell about twice as large, at one k-point. In gaps over 2 eV the levels moved by 0.3% of the gap on average, the relaxation energies by 1.5% of their mean and the barriers by 5% of theirs. In narrower gaps those were 1.3%, 7% and 27%, the last mostly in a few cases. Cross-sections typically moved under twofold, but at worst by over 10⁵ (in Ge). By the later, fuller set of those repeats, about one in nine distances between the minima, and one in seven Huang–Rhys factors, moved by 10% or more. Searching 26 crossings in all coordinates changed their barriers by about 20% of their mean, and lowered 5 by over 0.1 eV. In a small cell, VASP's HSE06 repeated 172 sums of the two relaxation energies to 0.3% of their mean in the wider gaps, and to 0.5% in the narrower. In one more it ended in another electronic state, and was 55% higher. A barrier that rests on an extended curve is rough. Searching 61 defects again, with three times the random moves, found a lower state at 7 of their 183 stable charges (4%).", "definitions": "Q is the mass-weighted distance along the straight line from the higher charge's minimum (x = 0) to the lower's (x = 1). A charge's relaxation energy is its energy at the other's structure above its own minimum. Its phonon energy is from the cell's curvature along Q about that minimum, and its Huang–Rhys factor counts the phonons in its relaxation. A barrier on the curves is the least classical energy at which the two states meet, with the carrier at its band's edge. Tunnelling or a crossing off the line can make a real activation energy far lower, and a repulsive centre's field adds to it. Marcus's is (released − λ)²/4λ, for the mean relaxation energy λ, where the two are within twofold. A capture is inverted if it releases more than the final charge's relaxation energy. Light's energies are vertical ones, between the level and that band's edge. They're given where they lie in the gap and both charges keep the carrier on the defect, and don't show that it glows. A width is at half height, for a Gaussian. It takes one vibration along the line for all those in the cell, and so is narrower than they would give wherever soft and stiff ones both take part. A cross-section is for direct capture by many phonons alone, into one final structure, and is the coefficient over √(3kT/m), with the density-of-states mass. It leaves out capture through excited or hydrogen-like states, other vibrations, Auger capture and light, so a real one can be far larger. The carrier is taken to be in its band, though many oxides trap holes by themselves. A host's atom between the sites, with an empty site beside it, has sometimes just swung aside by about 1 Å, with its bonds whole. A small v is a vacancy.", "notes_with_values_in_HSE06_unless_they_name_another_method": ["Some of these results are doubtful; see the notes after them."], "band_gap_eV": {"HSE06": 7.82, "DD-r²SCAN": 10.58, "HISS": 8.97, "r²SCAN": 6.61}, "level_above_valence_band_eV": {"HSE06": 5.55, "DD-r²SCAN": 7.46, "HISS": 6.4, "r²SCAN": 4.74}, "distance_between_the_minima_u½Å": {"HSE06": 2.25, "DD-r²SCAN": 2.06, "HISS": 2.08, "r²SCAN": 2.16}, "longest_move_of_an_atom_Å": {"HSE06": 0.28, "DD-r²SCAN": 0.23, "HISS": 0.24, "r²SCAN": 0.26}, "part_of_each_relaxation_energy_from_ions_beyond_the_cell_eV": 0.33, "states": [{"charge": 0, "net_spin_μB": 1, "structure_in_HSE06": "One C lies on a 2-fold site of O, with 2 Si at 1.76 Å and 1 Cu at 1.82 Å. One Cu lies between the sites, with 1 C at 1.82 Å and 1 O at 1.94 Å. Those two atoms are 1.82 Å apart.", "relaxation_energy_eV": {"HSE06": 1.06, "DD-r²SCAN": 1.09, "HISS": 1.08, "r²SCAN": 1.02}, "phonon_energy_meV": {"HSE06": 35, "DD-r²SCAN": 39, "HISS": 38, "r²SCAN": 35}, "Huang_Rhys_factor": {"HSE06": 23.0, "DD-r²SCAN": 22.0, "HISS": 22.0, "r²SCAN": 22.0}}, {"charge": -1, "net_spin_μB": 0, "structure_in_HSE06": "One C lies on a 2-fold site of O, with 2 Si at 1.71 Å and 1 Cu at 1.84 Å. One Cu lies between the sites, with 1 C at 1.84 Å and 1 O at 1.95 Å. Those two atoms are 1.84 Å apart.", "relaxation_energy_eV": {"HSE06": 1.02, "DD-r²SCAN": 1.05, "HISS": 1.05, "r²SCAN": 0.98}, "phonon_energy_meV": {"HSE06": 34, "DD-r²SCAN": 38, "HISS": 37, "r²SCAN": 34}, "Huang_Rhys_factor": {"HSE06": 23.0, "DD-r²SCAN": 22.0, "HISS": 22.0, "r²SCAN": 21.0}}], "electron_capture": {"reaction": "C_O–Cu_i(0) + e⁻ → C_O–Cu_i(-1)", "centre": "neutral", "energy_released_eV": {"HSE06": 2.27, "DD-r²SCAN": 3.12, "HISS": 2.57, "r²SCAN": 1.86}, "Marcus's_barrier_eV": {"HSE06": 0.37, "DD-r²SCAN": 0.98, "HISS": 0.53, "r²SCAN": 0.19}, "emitted_light_eV": {"HSE06": 1.26, "DD-r²SCAN": 2.07, "HISS": 1.53, "r²SCAN": 0.89}, "its_width_at_0_K_eV": {"HSE06": 0.59, "DD-r²SCAN": 0.61, "HISS": 0.61, "r²SCAN": 0.59}, "absorbed_light_that_frees_the_carrier_eV": {"HSE06": 3.34, "DD-r²SCAN": 4.2, "HISS": 3.66, "r²SCAN": 2.88}, "doubts_on_the_cross_section": "With the coupling at C_O–Cu_i(0) instead, HSE06 gives 2.1e-20 cm².", "direct_multiphonon_cross_section_at_300_K_cm²": {"HSE06": 2.6e-18, "DD-r²SCAN": 2.2e-22, "HISS": 1.7e-19, "r²SCAN": 7.1e-17}, "its_range_among_the_hybrids_in_decades": 4.1, "in_HSE06": {"coupling_eV_per_u½Å": 0.023, "coupling_taken_at": "C_O–Cu_i(-1)", "Sommerfeld_factor_at_300_K": 1.0, "coefficient_at_300_K_cm³_per_s": 4.4e-11, "cross_section_cm²": {"150 K": 1.7e-18, "450 K": 5.2e-18}, "its_activation_energy_near_300_K_eV": 0.03}}, "hole_capture": {"reaction": "C_O–Cu_i(-1) + h⁺ → C_O–Cu_i(0)", "centre": "attractive", "energy_released_eV": {"HSE06": 5.55, "DD-r²SCAN": 7.46, "HISS": 6.4, "r²SCAN": 4.74}, "barrier_on_the_curves_eV": {"HSE06": "over 2.5", "DD-r²SCAN": "over 2.5", "HISS": "over 2.5", "r²SCAN": "over 2.5"}, "Marcus's_barrier_eV": {"HSE06": "over 2.5", "DD-r²SCAN": "over 2.5", "HISS": "over 2.5", "r²SCAN": "over 2.5"}, "emitted_light_eV": {"HSE06": 4.48, "DD-r²SCAN": 6.38, "HISS": 5.32, "r²SCAN": 3.73}, "its_width_at_0_K_eV": {"HSE06": 0.61, "DD-r²SCAN": 0.63, "HISS": 0.62, "r²SCAN": 0.6}, "absorbed_light_that_frees_the_carrier_eV": {"HSE06": 6.56, "DD-r²SCAN": 8.51, "HISS": 7.45, "r²SCAN": 5.72}, "doubts_on_the_cross_section": "In HSE06 the capture releases over three times its relaxation energy, where one vibration gives far too little, and other routes usually take over. An attractive centre often captures much faster through its hydrogen-like states.", "direct_multiphonon_cross_section_at_300_K_cm²": {"HSE06": "under 1e-24", "DD-r²SCAN": "under 1e-24", "HISS": "under 1e-24", "r²SCAN": "under 1e-24"}, "in_HSE06": {"coupling_eV_per_u½Å": 0.015, "coupling_taken_at": "C_O–Cu_i(0)", "Sommerfeld_factor_at_300_K": 63.0}}, "agreement_between_methods": {"the_level_lies": {"in the gap's upper half": "HSE06, DD-r²SCAN, HISS and r²SCAN"}, "the_lower_barrier_on_the_curves_is": {"the electron's": "HSE06, DD-r²SCAN, HISS and r²SCAN"}, "the_electron's_capture_is": {"inverted": "HSE06, DD-r²SCAN, HISS and r²SCAN"}, "the_hole's_capture_is": {"inverted": "HSE06, DD-r²SCAN, HISS and r²SCAN"}, "range_of_λ_among_the_hybrids_as_percent_of_its_mean": 3}, "atoms_in_HSE06": {"orbital_that_takes_the_carrier": "By Löwdin's projections at x = 0.5 and one k-point, which can make like atoms differ, it has 65% on C1 (mostly p), 12% on Cu1 (mostly d), 5% on Si2 (mostly p) and 5% on Si1 (mostly p), and 0% on the half of the atoms that is furthest from the defect.", "bonds_and_near_distances_that_change_most_Å_from_0_to_-1": ["Si1–C1 1.760 → 1.713", "Si2–C1 1.761 → 1.714", "Si1–O4 1.631 → 1.669", "Si2–O5 1.627 → 1.664", "Si1–O3 1.646 → 1.681", "O2–Si2 1.626 → 1.657"], "columns": "atom | place at x = 0, in Å from the defect's middle | move to x = 1, in Å | moments at x = 0 and 1, in μB | Bader charges likewise", "nearest_atoms": ["C1 | -0.78 -0.47 0.10 | -0.10 0.13 0.22 | 0.57 0.00 | -1.99 -2.50", "Cu1 | 0.78 0.47 -0.10 | -0.05 0.02 0.02 | 0.15 0.00 | 0.55 0.42", "Si1 | -1.88 0.22 -1.09 | 0.07 -0.01 0.09 | 0.08 0.00 | 3.25 3.20", "Si2 | -0.26 -1.98 0.84 | -0.03 0.10 -0.03 | 0.08 0.00 | 3.25 3.21", "O1 | 2.50 1.33 -0.29 | -0.02 -0.02 0.00 | 0.00 0.00 | -1.64 -1.65", "O2 | -0.24 -3.15 -0.29 | -0.01 0.06 -0.03 | 0.02 0.00 | -1.67 -1.69", "O3 | -1.03 0.88 -2.33 | 0.02 -0.03 0.00 | 0.01 0.00 | -1.69 -1.69", "O4 | -2.79 1.40 -0.41 | 0.01 0.10 -0.12 | 0.02 0.00 | -1.68 -1.69", "O5 | -1.18 -2.48 2.08 | 0.03 -0.09 -0.04 | 0.01 0.00 | -1.68 -1.68", "O6 | -0.65 0.83 3.19 | 0.04 0.06 0.10 | 0.01 0.00 | -1.68 -1.68"]}, "curves_in_HSE06": {"columns": "x | Q in u½Å | the cell's energy in eV above its own minimum, of C_O–Cu_i(0) | of C_O–Cu_i(-1). Brackets mark a point that the curve leaves out, as one charge's electrons are changing their state there or before it, and a dash one that wasn't obtained.", "points": ["-1.83 | -4.11 | 2.604 | 5.294", "-1.35 | -3.03 | 1.404 | 3.687", "-0.89 | -2.00 | 0.604 | 2.405", "-0.44 | -0.98 | 0.143 | 1.397", "0.00 | 0.00 | 0.000 | 0.683", "0.25 | 0.56 | 0.046 | 0.386", "0.50 | 1.12 | 0.185 | 0.172", "0.75 | 1.68 | 0.413 | 0.043", "1.00 | 2.25 | 0.732 | 0.000", "1.45 | 3.26 | 1.530 | 0.143", "1.92 | 4.31 | 2.675 | 0.605", "2.39 | 5.37 | 4.149 | 1.406", "2.88 | 6.47 | 6.021 | 2.606"]}, "host_crystal": {"primitive_cell_Å": ["4.9192 0.0000 0.0000", "-2.4596 4.2602 0.0000", "0.0000 0.0000 5.4160"], "supercell_matrix": [[-2, 1, 0], [-2, -3, 0], [2, 1, 2]], "nearest_image_Å": 13, "means_over_directions_in_r²SCAN": {"optical_permittivity": 2.4, "static_permittivity": 4.5, "mean_longitudinal_optical_phonon_meV": 124}, "masses_of_one_band_and_valley_in_HSE06": {"electron": {"density_of_states": 0.49, "harmonic_mean": 0.49}, "hole": {"density_of_states": 4.2, "harmonic_mean": 3.0}}}, "notes_on_the_results": {"notes_with_values_in_HSE06_unless_they_name_another_method": ["This C_O–Cu_i(-1) lies 0.28 eV above the lowest that was found at that charge, and so is metastable. The level between the two charges' lowest states is at 5.27 eV from the valence band's edge.", "A level that involves a strongly relaxed state can depend on the cell. "]}, "run_times": ["HSE06 relaxation and search for lower electronic states in our DFT code, 4 runs (145 atoms): 20 to 31 s each on one H100.", "HSE06 in our DFT code: both charges' relaxations, the points of both curves, and the searches for lower electronic states (145 atoms): 130 s on one H100.", "HSE06 relaxation of the perfect supercell, and band edges in the primitive cell, in our DFT code (144 atoms): 15 s on one H200.", "HSE06 electron–phonon couplings with the band edges in our DFT code (145 atoms): 113 s on one H100.", "DD-r²SCAN in our DFT code: both charges' relaxations, the points of both curves, and the searches for lower electronic states (145 atoms): 262 s on one H100.", "DD-r²SCAN relaxation of the perfect supercell, and band edges in the primitive cell, in our DFT code (144 atoms): 14 s on one H200.", "HISS in our DFT code: both charges' relaxations, the points of both curves, and the searches for lower electronic states (145 atoms): 243 s on one H100.", "HISS relaxation of the perfect supercell, and band edges in the primitive cell, in our DFT code (144 atoms): 24 s on one H200.", "r²SCAN in our DFT code: both charges' relaxations, the points of both curves, and the searches for lower electronic states (145 atoms): 610 s on 32 vCPUs (AMD EPYC 9755).", "r²SCAN relaxation of the perfect supercell, and band edges in the primitive cell, in our DFT code (144 atoms): 10 s on 32 vCPUs (AMD EPYC)."]}